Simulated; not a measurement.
{"series": "RuCl4* + Zn* → RuCl3* + ZnCl* on Ru(0001)", "what_changes": "the layer that covers the face", "about": "These values are gathered from the members' own records, and the series may have further members that aren't given here. A pair of members is compared in the methods that have both. The methods disagree on it if two put it in opposite orders, each by more than any stated margin, and it's otherwise too close to tell if one is within that margin. Signs are counted likewise. A percentage is null where the mean size is within the margin. Agreement between methods doesn't show that they're right.", "quantities": [{"quantity": "the top above the reactants, in eV", "methods_and_checks": ["Plane-wave PAW DFT. rev-vdW-DF2 made the structures and vibrations, from starts that learned potentials proposed, and r²SCAN+rVV10, optB88-vdW and RPBE are single points on those structures. optB88-vdW is close kin to rev-vdW-DF2, so their agreement shows little. RPBE has no dispersion, so it binds large fragments too weakly, to the slab and to each other. A star marks what is adsorbed. Energies are electronic, with no zero-point energy unless they say so. PET-MAD ran with D3 dispersion. A covered cell keeps its whole layer, and no barrier to getting through that is counted. Against 15 barriers of small molecules on Ru, Rh, Ir and NiAl, derived from measurements (three are those of functionals that match molecular beams, one of them RPBE), the mean absolute error was 0.41 eV (46% of the mean size) in rev-vdW-DF2, 0.50 (55%) in r²SCAN+rVV10, 0.35 (39%) in optB88-vdW and 0.16 (18%) in RPBE. On average rev-vdW-DF2 put the 7 from the gas 0.56 eV (77%) too low, the 5 splittings on the surface 0.29 eV (31%) too low and the 3 recombinations 0.28 eV (22%) too high. In rev-vdW-DF2, 29 differences between them of over 0.2 eV (0.87 on average) were 58% off, and 86% had the right sign. So rev-vdW-DF2 missed our pass mark (0.2 eV and 25%, with differences under 50% off and 85% right in sign). RPBE met it. Trends between faces are barely tested. No measured case had a halogen, a precursor or a large ligand, or was on Mo or a silicide. That check is of clean faces. Among spectators only two values were checked, water's binding among O on Ru and CO's barrier to burning among O on Rh (with 0.44 of a layer, against the measured 0.5), and the mean absolute error was 0.18 eV (20% of the mean size) in rev-vdW-DF2, 0.33 (37%) in r²SCAN+rVV10, 0.18 (21%) in optB88-vdW and 0.27 (30%) in RPBE. These are too few for a pass."], "members": [{"member": "none", "r²SCAN+rVV10": 0.82, "optB88-vdW": 0.77, "RPBE": 0.36}, {"member": "Zn*, 16 in the cell, or 15.7 a nm²", "note": "On the lowest proposed path DFT couldn't converge this step's saddle, so the barrier is only an estimate, which may be too high or too low. Its own record lists doubts.", "r²SCAN+rVV10": 0.23, "optB88-vdW": 0.29, "RPBE": -0.19}]}]}